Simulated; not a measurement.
{"formula": "Au8Zn2Si", "space_group": "Immm", "property": "electric field gradients and quadrupole couplings", "method": {"name": "r²SCAN", "program": "dft", "known_error": "These runs use's own PAW data, which differ from the ground state's."}, "notes": ["The gradients are for atoms at rest. Vzz is the tensor's principal value of largest size. A coupling is the size of eQVzz/h, for the isotope's tabulated quadrupole moment Q (Stone, IAEA, INDC(NDS)-0833, 2021). A site's number counts its element's sites in the structure's order.", "Spin–orbit coupling is left out, which can move the gradients at and beside Au. In our tests it moved some heavy elements' by next to nothing, and Bi's in Bi₂Se₃ by over half."], "caution": "Some of these results are doubtful; see the notes after them.", "structure": {"cell": {"a": 4.401, "b": 6.126, "c": 13.93}, "sites": [["Au", "4g", 0, 0.2545, 0], ["Au", "4i", 0, 0, 0.196], ["Au", "8l", 0, 0.2356, 0.3673], ["Zn", "4j", 0.5, 0, 0.3213], ["Si", "2b", 0, 0.5, 0.5]], "relaxed_in": "r²SCAN", "starting_structure": "a calculated one from the Alexandria database"}, "values": {"sites": {"Au1": {"Vzz_1e21_V_per_m2": 12.1, "asymmetry": 0.33, "Vzz_axis": "along b (towards a neighbouring Au)", "isotope": "197Au", "quadrupole_coupling_size_MHz": 160, "highest_NQR_line_MHz": 81.3}, "Au2": {"Vzz_1e21_V_per_m2": 2.54, "asymmetry": 0.82, "Vzz_axis": "along b (towards a neighbouring Zn)", "isotope": "197Au", "quadrupole_coupling_size_MHz": 33.7, "highest_NQR_line_MHz": 18.6}, "Au3": {"Vzz_1e21_V_per_m2": 9.66, "asymmetry": 0.36, "Vzz_axis": "at 81° to its shortest bond (to Si)", "isotope": "197Au", "quadrupole_coupling_size_MHz": 128, "highest_NQR_line_MHz": 65.2}, "Zn": {"Vzz_1e21_V_per_m2": -4.19, "asymmetry": 0.19, "isotope": "67Zn", "quadrupole_coupling_size_MHz": 12.4, "highest_NQR_line_MHz": 3.68}, "Si": {"Vzz_1e21_V_per_m2": 3.76, "asymmetry": 0.2}}}, "ground_state": {"method": "r²SCAN", "program": "dft", "energy_above_hull_meV_per_atom": 42, "magnetic_order": "none"}, "notes_on_the_results": {"notes": ["At Au2, a coarser mesh of k-points changes the gradient by 21%.", "By Löwdin's projections in the DFT code, Au1's d orbitals hold 9.73 electrons, and dxy + dx²−y² − (dxz + dyz)/2 − dz² is −0.03, with z along the axis of Vzz; Au2's d orbitals hold 9.78 electrons, and dxy + dx²−y² − (dxz + dyz)/2 − dz² is −0.01, with z along the axis of Vzz; Au3's d orbitals hold 9.71 electrons, and dxy + dx²−y² − (dxz + dyz)/2 − dz² is −0.08, with z along the axis of Vzz. These counts move charge from anions to cations, so they compare only between sites with like neighbours, and to about 0.03 electron. A positive imbalance makes Vzz more positive, but uneven p orbitals, which aren't counted, often outweigh it.", "The gradient at Au1, Au2 and Au3 is less sure than the known error says. Those of linear gold(I) were 11 to 38% too small, and those of square-planar gold(III) up to 1.9 mm/s off, most of all where the measured one is near zero.", "At Zn and Si, a coarser mesh of k-points may change the gradient by up to a quarter, or by 0.04 × 10²¹ V/m² where it is small.", "Where the asymmetry is near 1, Vzz's sign and axis say little.", "The remaining notes are on the crystal's structure and ground state.", "The crystal's relaxation began in space group C2/m with 11 atoms in the primitive cell, and ended within 0.03 Å of the higher symmetry of space group Immm."]}, "run_times": {"this_property": ["r²SCAN single point with electric field gradients (11 atoms, 1,125 k-points): 24 s on 16 vCPUs (Intel Xeon).", "r²SCAN single point with electric field gradients on a coarser k-mesh as a check (11 atoms, 480 k-points): 58 s on 4 vCPUs (Intel Xeon).", "r²SCAN single point (11 atoms, 480 k-points): 17 s on 16 vCPUs (AMD EPYC).", "Together these used 15 vCPU-minutes."]}}